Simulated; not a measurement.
{"formula": "Be3Mn4Si3O12Se", "space_group": "P-43n", "property": "relaxed structure and formation energy", "method": {"name": "r²SCAN+U (U = 1.7 eV on Mn)", "program": "dft", "known_error": "On oxides and halides with a U in our tests, it missed measured formation enthalpies by 0.03 eV per atom and volumes by 1% on average. Its competing phases and elements may have used any of our builds. Put on one zero, their energies agreed within 0.13 meV per atom in nine of ten, but about one magnetic run in fifty ended in another state."}, "notes": ["A learned potential took the relaxation's first steps, and DFT finished it. No distortion of lower symmetry was looked for, except any that an order of spins or orbitals brings, so the crystal may be unstable against one.", "The hull is built from a list of measured and predicted phases of these elements, in the same method. Most of those were relaxed by a learned potential and then loosely by DFT, which in a few left the potential's cell as it was.", "The energies of the metals with a U, and of O₂, F₂ and Cl₂, each have a shift that is fitted to measured formation enthalpies.", "Our list of phases has no other structure of this formula, so none was compared.", "In our tests on oxides, the gap in r²SCAN with a U missed measured ones by 0.5 eV on average, and was about as often too wide as too narrow.", "r²SCAN+U can choose the wrong magnetic order, or give one to a crystal that really has none."], "structure": {"cell": {"a": 8.351}, "sites": [["Be", "6c", 0.25, 0.5, 0], ["Mn", "8e", 0.1774, 0.1774, 0.1774], ["Si", "6d", 0.25, 0, 0.5], ["O", "24i", 0.0793, 0.3578, 0.6425], ["Se", "2a", 0, 0, 0]], "relaxed_in": "r²SCAN+U (U = 1.7 eV on Mn)", "before_relaxation": {"source": "a calculated one from the Materials Project", "space_group": "P-43n", "cell": {"a": 8.334}, "sites": [["Be", "6c", 0.25, 0.5, 0], ["Mn", "8e", 0.1766, 0.1766, 0.1766], ["Si", "6d", 0.25, 0, 0.5], ["O", "24i", 0.0809, 0.3585, 0.6418], ["Se", "2a", 0, 0, 0]]}}, "values": {"formation_energy_eV_per_atom": -2.683, "energy_above_hull_meV_per_atom": 0, "band_gap_eV": 3.75, "gap_is_direct": false, "least_direct_gap_eV": 3.77, "density_g_per_cm3": 3.43, "volume_Å3_per_atom": 12.66, "magnetic_order": "antiferromagnetic", "kind_of_order_is_decided_in_this_method": true, "net_moment_μB_per_formula_unit": 0.0, "dimensions_of_bonding": 3, "is_polar": false, "nearest_neighbours_Å": {"Be–O": 1.63, "Si–O": 1.63, "Mn–O": 2.07, "Mn–Se": 2.57}, "neighbours": {"Be": "4 O at 1.63 Å [BeO₄ tetrahedron]", "Mn": "3 O at 2.07 Å and 1 Se at 2.57 Å [MnO₃Se tetrahedron, angles 105 to 114°]", "Si": "4 O at 1.63 Å [SiO₄ tetrahedron]", "O": "1 Si at 1.63 Å, 1 Be at 1.63 Å and 1 Mn at 2.07 Å", "Se": "4 Mn at 2.57 Å"}, "shortest_distances_of_other_pairs_Å": {"Be–Si": 2.95, "Be–Mn": 3.13, "Mn–Si": 3.13}, "lowest_mixture_of_other_formulas": [{"formula": "Be2SiO4", "space_group": "R-3", "share_of_atoms": 0.457, "formation_energy_eV_per_atom": -3.096, "structure_is_from": "the Materials Project"}, {"formula": "Mn2SiO4", "space_group": "Pnma", "share_of_atoms": 0.457, "formation_energy_eV_per_atom": -2.529, "structure_is_from": "the Materials Project"}, {"formula": "MnSe", "space_group": "F-43m", "share_of_atoms": 0.087, "formation_energy_eV_per_atom": -0.952, "structure_is_from": "the Materials Project"}], "energy_above_that_mixture_meV_per_atom": -32}, "notes_on_the_results": {"notes": ["Through its 4 O, Be shares corners with 4 Mn and 4 Si. Through its 3 O and 1 Se, Mn shares corners with 3 Be, 3 Mn (Mn–Se–Mn 109°) and 3 Si. Through its 4 O, Si shares corners with 4 Be and 4 Mn.", "The formation energy is relative to hcp Be, Mn's fitted energy, diamond Si, O₂'s fitted energy and trigonal Se.", "The MnSe in the mixture lies 35 meV per atom below its usual form, which is in space group Fm-3m (COD 1541251).", "The relaxed crystal is itself among the listed phases, one from the Materials Project, and the Materials Project or the COD lists a sample in its space group.", "Occupations of the d shells' natural orbitals, out of 1 for each spin, with U = 1.7 eV on Mn: Mn, majority 1.00 × 3, 0.99 × 2 and minority 0.07 × 3, 0.03 × 2.", "The band gap is indirect, from a point near k = (0.5, 0.5, 0.3) to Γ. The least direct gap lies at Γ. Here k is in the reciprocal axes of the conventional cell."]}, "run_times": {"relaxation_and_ground_state": ["The learned potential PET-OMat, first guess at the structure, which DFT may not use (46 atoms): 9 s on 4 vCPUs (AMD EPYC).", "r²SCAN+U single point, 3 runs (46 atoms, spin-polarised): from 27 s (16 k-points, light settings) to 29 s (3×3×3 k-mesh) on 4 vCPUs (AMD EPYC), summing to 84 s.", "r²SCAN+U single point, 24 runs (spin-polarised): from 12 s (46 atoms, 3×3×3 k-mesh, light settings) to 2.5 min (46 atoms, 5×5×5 k-mesh) on 16 vCPUs, summing to 11 min.", "r²SCAN+U relaxation (46 atoms, 3×3×3 k-mesh, spin-polarised, 5 steps): 23 s on 16 vCPUs (AMD EPYC).", "r²SCAN+U single point with band energies, 2 runs (46 atoms, 5×5×5 k-mesh, spin-polarised): 81 s (bands at 25 k-points) and 1.7 min (bands at 71 k-points) on 16 vCPUs (AMD EPYC).", "Together these used 3.9 vCPU-hours."]}}